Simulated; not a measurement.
{"formula": "Ti6Cr7", "space_group": "R-3m", "property": "relaxed structure and formation energy", "method": {"name": "r²SCAN", "program": "dft", "known_error": "On magnetic metals in our tests, it missed measured formation enthalpies by 0.08 eV per atom and volumes by 2% on average."}, "notes": ["A learned potential took the relaxation's first steps, and DFT finished it. No distortion of lower symmetry was looked for, except any that an order of spins or orbitals brings, so the crystal may be unstable against one.", "The hull is built from a list of measured and predicted phases of these elements, in the same method. Most of those were relaxed by a learned potential and then loosely by DFT, which in a few left the potential's cell as it was.", "In our tests the cohesive energies of 22 transition metals missed by 0.4 eV per atom on average, and a compound carries its elements' errors in proportion.", "The states at the Fermi level are averaged over about 0.1 eV.", "A label such as Ti1 counts that element's sites, in the structure's order.", "The formation energy is relative to ω-Ti (lower in r²SCAN than its usual form) and antiferromagnetic bcc Cr.", "Our list of phases has no other structure of this formula, so none was compared.", "r²SCAN puts the magnetic metals Cr, Fe and Co too low in energy beside many of their compounds, so one that has been made can seem unstable, most of all where that element is among its competing phases. In our tests, the formation energies of CoSb, Co₂P, Zr₂Co, HfCo₂, FeGe, FeSi and Cr₃Si lay about 0.1 to 0.2 eV per atom above measured ones, but those of Pt's alloys with Cr or Fe (CrPt₃, FePt, FePt₃ and Fe₃Pt) lay about as far below."], "caution": "Some of these results are doubtful; see the notes after them.", "values": {"formation_energy_eV_per_atom": 0.137, "energy_above_hull_meV_per_atom": 137, "cohesive_energy_eV_per_atom": 3.9, "band_gap_eV": 0.0, "states_at_fermi_level_per_eV_per_atom": 0.83, "unenhanced_sommerfeld_coefficient_mJ_per_K2_per_mol_of_atoms": 1.95, "density_g_per_cm3": 6.01, "volume_Å3_per_atom": 13.84, "magnetic_order": "ferromagnetic", "kind_of_order_is_decided_in_this_method": false, "net_moment_μB_per_formula_unit": 0.3, "dimensions_of_bonding": 3, "is_polar": false, "nearest_neighbours_Å": {"Cr–Cr": 2.38, "Ti–Ti": 2.39, "Ti–Cr": 2.73}, "neighbours": {"Ti1": "9 Ti (3 at 2.77, 3 at 3.01 and 3 at 3.03 Å) and 6 Cr (3 at 2.83 and 3 at 2.89 Å)", "Ti2": "12 Cr (3 at 2.81, 3 at 2.84 and 6 at 2.85 Å) and 4 Ti (1 at 2.83 and 3 at 2.93 Å)", "Ti3": "8 Ti (1 at 2.39 and 7 at 2.83 to 3.03 Å) and 6 Cr at 2.73 Å", "Cr1": "6 Cr at 2.45 Å and 6 Ti at 2.81 Å [icosahedron]", "Cr2": "5 Cr (2 at 2.38, 2 at 2.43 and 1 at 2.45 Å) and 7 Ti at 2.73 to 2.89 Å [icosahedron]"}, "lowest_mixture_of_other_formulas": [{"formula": "Cr", "share_of_atoms": 0.538}, {"formula": "Ti", "share_of_atoms": 0.462}], "energy_above_that_mixture_meV_per_atom": 137}, "structure": {"cell": {"a": 4.803, "c": 27.014}, "sites": [["Ti", "6c", 0, 0, 0.1677], ["Ti", "6c", 0, 0, 0.351], ["Ti", "6c", 0, 0, 0.4558], ["Cr", "3a", 0, 0, 0], ["Cr", "18h", 0.165, 0.835, 0.7409]], "relaxed_in": "r²SCAN", "before_relaxation": {"source": "a calculated one from the Open Quantum Materials Database", "space_group": "R-3m", "cell": {"a": 4.8, "c": 26.872}, "sites": [["Ti", "6c", 0, 0, 0.1675], ["Ti", "6c", 0, 0, 0.3509], ["Ti", "6c", 0, 0, 0.4557], ["Cr", "3a", 0, 0, 0], ["Cr", "18h", 0.1648, 0.8352, 0.741]]}}, "notes_on_the_results": {"notes": ["The relaxed crystal is itself among the listed phases, one from OQMD.", "The magnetic order is undecided, since the lowest states are too close to rank with confidence. DFT often gives a metal weak moments that the real one lacks, so this one's may not be real."]}, "run_times": {"relaxation_and_ground_state": ["The learned potential PET-OMat, first guess at the structure, which DFT may not use (13 atoms): 8 s on 4 vCPUs (Intel Xeon).", "r²SCAN single point, 7 runs (13 atoms): from 8 s (256 k-points, light settings) to 3.4 min (256 k-points, spin-polarised, light settings) on 4 vCPUs, summing to 7.9 min.", "r²SCAN single point, 26 runs (spin-polarised): from 28 s (13 atoms, 256 k-points, light settings) to 16 min (13 atoms, 578 k-points) on 16 vCPUs, summing to 70 min.", "r²SCAN relaxation, 9 runs: from 14 s (13 atoms, 256 k-points, 4 steps) to 13 min (13 atoms, 242 k-points, spin-polarised, 12 steps) on 16 vCPUs, summing to 36 min.", "r²SCAN single point with band energies (13 atoms, 578 k-points, bands at 150 k-points, spin-polarised): 82 s on 16 vCPUs (Intel Xeon).", "Together these used 29 vCPU-hours."]}}